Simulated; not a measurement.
{"formula": "Tl3BrCl2", "space_group": "Immm", "property": "refractive index and optical absorption", "method": {"name": "r²SCAN+rVV10 by independent particles, moved to HSE06's gap, without excitons, local fields, phonons or spin–orbit coupling", "program": "dft", "known_error": "In our tests on 54 crystals with direct gaps over 1.2 eV, it missed the refractive index measured below the gap by 3% on average, while Abbe numbers were about a quarter too high, and absorption near the edge was often only half the measured."}, "notes": ["The onsets share the error of HSE06's gap. In our tests on ten halides of Tl or Pb, HSE06 without spin–orbit coupling missed the measured gap by 0.3 eV on average, either way.", "In our tests on five halides of Tl or Pb, HSE06's gap with the coupling was 0.4 to 1.0 eV narrower than the measured one.", "Coordinates of k are in the reciprocal axes of the conventional cell.", "The remaining notes are on the crystal's structure and ground state.", "Without spin–orbit coupling, the gap in r²SCAN+rVV10 of a halide of Tl or Pb is typically about 10% too narrow.", "With spin–orbit coupling a gap in r²SCAN+rVV10 is usually too narrow, so it needn't be nearer the real one than the gap without."], "caution": "Some of these results are doubtful; see the notes after them.", "structure": {"cell": {"a": 4.561, "b": 6.453, "c": 13.636}, "sites": [["Tl", "2a", 0, 0, 0], ["Tl", "4i", 0, 0, 0.3252], ["Br", "2d", 0.5, 0, 0.5], ["Cl", "4j", 0.5, 0, 0.164]], "relaxed_in": "r²SCAN+rVV10", "starting_structure": "a calculated one from the Alexandria database"}, "values": {"refractive_index_at_long_wavelengths": 2.13, "electronic_permittivity": 4.55, "refractive_index_at_589_nm": 2.24, "refractive_index_at_589_nm_by_polarisation": {"along a": 2.24, "along b": 2.25, "along c": 2.24}, "birefringence_at_long_wavelengths": 0.004, "birefringence_at_589_nm": 0.006, "abbe_number": 13, "onset_of_direct_absorption_at_1_per_μm_eV": 2.9, "onset_above_band_gap_eV": 0.03, "onset_of_direct_absorption_at_10_per_μm_eV": 3.88, "direct_absorption_at_589_nm_per_μm": 0, "efficiency_of_an_ideal_solar_cell_0.5_μm_thick_by_direct_absorption_percent": 5.5}, "ground_state": {"method": "r²SCAN+rVV10", "program": "dft", "energy_above_hull_meV_per_atom": 40, "magnetic_order": "none"}, "notes_on_the_results": {"notes": ["Every transition is moved up by 0.48 eV, which makes the least direct gap 2.87 eV, as in HSE06. That is also its band gap.", "The transition across r²SCAN+rVV10's least direct gap, at the zone-boundary point k = (0.5, 0.5, 0), is allowed: its Kane energy 2|p|²/m is 1.45 eV, as a mean over polarisations (2.7 along a, 1.6 along b and 0.00 along c).", "The polarisations' onsets lie close together: their spread, from where one reaches 1 per μm to where all do, is 0.01 eV.", "Up to 10 eV, the mean ε₂, smoothed by 0.1 eV, has a peak of 9.3 at 5.8 eV.", "Sunlight (AM1.5G) offers 2.6 mA/cm² above the band gap of 2.87 eV, of which a film 500 nm thick on a mirror, with no reflection at its front, absorbs 2.3. With only the radiative loss of a perfect absorber with that gap, a film's efficiency would be 5.5%.", "Spin–orbit coupling, which is left out, narrows the least direct gap by 0.22 eV, and may move the onsets by as much. The Abbe number would be lower, with the edge so near to blue light."]}, "run_times": {"this_property": ["HSE06 single point with band energies (6 atoms, 48 k-points, bands at 3 k-points): 9 s on 16 vCPUs (Intel Xeon).", "r²SCAN+rVV10 single point with independent-particle optics (6 atoms, 72 k-points, 66 bands, k·p interpolation between the k-points): 22 s on 4 vCPUs (AMD EPYC).", "r²SCAN+rVV10 single point with independent-particle optics (6 atoms, 72 k-points, 1 k-point for the optics, 13 empty bands): 14 s on 4 vCPUs (AMD EPYC).", "Together these used 4.8 vCPU-minutes."]}}